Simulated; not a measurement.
{"formula": "RbZn2(BO3)Br2", "space_group": "R32", "property": "Pockels effect", "method": {"name": "r²SCAN perturbation theory for χ⁽²⁾, the Raman tensors, the Born charges and the vibrations at Γ, in a clamped cell at 0 K and at low optical frequency", "program": "The DFT code, with our own scripts for combining those by Veithen, Gonze and Ghosez's formula", "known_error": "In our tests on ten bulk crystals with gaps over 1.5 eV in r²SCAN, a main entry was typically 16% from the measured one and 0.6 to 1.3 times it, but three or four times off against films of AlN and GaN, and other entries were rougher."}, "notes": ["r is in Voigt's notation, with x along a and z along c. Symmetry gives the entries that aren't listed, and all change sign in the inverted crystal.", "Each largest value is over all polarisations of the light and directions of the field. The field's sense, which isn't given, is the one that makes r positive, and its parts' signs follow that.", "A field E changes the refractive index n by −n³rE/2.", "r²SCAN can make the gap of an oxide of Zn far too narrow and the electrons' response too large, as in our tests it made ZnO's d₃₃ three times what Zu et al. (arXiv:2304.14532) measured.", "The remaining notes are on the crystal's structure and ground state.", "The gap in r²SCAN is typically 20 to 30% too narrow, by our tests."], "structure": {"cell": {"a": 4.986, "c": 29.466}, "sites": [["Rb", "3a", 0, 0, 0], ["Zn", "6c", 0, 0, 0.1902], ["B", "3b", 0, 0, 0.5], ["O", "9e", 0.2759, 0, 0.5], ["Br", "6c", 0, 0, 0.2717]], "relaxed_in": "r²SCAN", "starting_structure": "a calculated one from the Open Quantum Materials Database"}, "values": {"largest_r_pm_per_V": 0.49, "largest_n3r_pm_per_V": 1.93, "largest_n3r_over_the_permittivity_along_the_field_pm_per_V": 0.44, "of_the_largest_r": {"light_polarised": "along a", "field": "along a", "electrons_part_pm_per_V": 0.41, "ions_part_pm_per_V": 0.08, "clamped_permittivity_along_the_field": 4.41, "vibrations_that_give_most": [{"frequency_cm-1": 32, "part_pm_per_V": 0.1, "kinetic_energy": "36% on Zn, 25% on Br, 19% on Rb and 17% on O"}, {"frequency_cm-1": 164, "part_pm_per_V": 0.04, "kinetic_energy": "63% on O and 35% on Zn"}, {"frequency_cm-1": 61, "part_pm_per_V": -0.04, "kinetic_energy": "97% on Br"}]}, "r_pm_per_V": {"r11": -0.49, "r41": 0.02}, "electrons_parts_pm_per_V": {"r11": -0.41, "r41": 0.0}, "ions_parts_pm_per_V": {"r11": -0.08, "r41": 0.02}, "refractive_indices_for_light_polarised": {"across c": 1.584, "along c": 1.619}}, "ground_state": {"method": "r²SCAN", "program": "dft", "energy_above_hull_meV_per_atom": 0, "magnetic_order": "none"}, "notes_on_the_results": {"notes": ["The electrons' response keeps r²SCAN's own gap, which is about 4.4 eV on its k-mesh, though a mesh can miss the band edges. The cell is clamped, as above its acoustic resonances, so the part that a piezoelectric strain adds is left out.", "The product n³r is largest for about the same light and field as r.", "The ratio of n³r to the clamped permittivity along the field is largest for about the same light and field as r."]}, "run_times": {"this_property": ["r²SCAN DFPT Raman tensors and χ⁽²⁾ with their ground state (9 atoms, 16 k-points, 108-point k-mesh for the density and further k-points of its own for the field's response): 55 s on 16 vCPUs (Intel Xeon).", "r²SCAN DFPT Γ-point phonons, permittivity and Born charges with their ground state (9 atoms, 49 k-points, further k-points of its own for the field's response): 15 s on 16 vCPUs (AMD EPYC).", "Together these used 19 vCPU-minutes."]}}